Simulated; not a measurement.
{"formula": "SrAu6In2Al2", "space_group": "C2/m", "property": "plasma frequency and Fermi velocity", "method": {"name": "r²SCAN", "program": "The DFT code and BoltzTraP2 26.3.1", "known_error": "In our tests on 28 metals, its plasma frequencies missed the measured ones by 13% in the median and were mostly too high, most of all in the magnets Fe and FeSn, at 1.7 and 2.6 times the measured."}, "notes": ["BoltzTraP2 interpolated the bands from 4342 irreducible k-points. The sums over the Fermi surface are at 300 K, without spin–orbit coupling. The plasma frequency is Drude's, unscreened. All electrons are taken to have one mean free path λ, which isn't calculated. Correlations that make electrons heavier are left out."], "caution": "The crystal's structure or ground state is in some doubt; see the notes after the results.", "structure": {"cell": {"a": 13.383, "b": 4.263, "c": 10.048, "beta": 128.4}, "sites": [["Sr", "2a", 0, 0, 0], ["Au", "4i", 0.3173, 0, 0.3562], ["Au", "4i", 0.336, 0, 0.6747], ["Au", "4i", 0.3945, 0, 0.1511], ["In", "4i", 0.057, 0, 0.3939], ["Al", "4i", 0.2288, 0, 0.8332]], "relaxed_in": "r²SCAN", "starting_structure": "a calculated one from the Alexandria database"}, "values": {"plasma_frequency_eV": 5.32, "rms_fermi_velocity_1e5_m_per_s": 8.17, "resistivity_times_mean_free_path_1e-16_ohm_m2": 15.5, "lowest_plasma_frequency_eV": 4.29, "highest_plasma_frequency_eV": 6.38, "resistivity_times_mean_free_path_along_best_axis_1e-16_ohm_m2": 11.7, "resistivity_times_mean_free_path_along_worst_axis_1e-16_ohm_m2": 21.6}, "ground_state": {"method": "r²SCAN", "program": "dft", "energy_above_hull_meV_per_atom": 51, "magnetic_order": "none"}, "notes_on_the_results": {"notes": ["The plasma frequency is 6.38 eV along b, 5.07 at 14° from the normal to the bc plane and 4.29 at 14° from c, with a root mean square of 5.32. On their own k-mesh, these sums have 0.33 states per eV and atom at the Fermi level.", "The resistivity times λ is 11.7 × 10⁻¹⁶ Ω m² along b, 16.1 at 16° from the normal to the bc plane and 21.6 at 16° from c, with a harmonic mean of 15.5.", "The remaining notes are on the crystal's structure and ground state.", "The crystal's relaxation moved far from the starting structure.", "The crystal's relaxation began in space group P-1 with 11 atoms in the primitive cell, and ended within 0.03 Å of the higher symmetry of space group C2/m."]}, "run_times": {"this_property": ["r²SCAN single point with band energies, 12 runs (11 atoms, 216 k-points): from 18 s (bands at 320 k-points) to 63 s (bands at 868 k-points) on 16 vCPUs (Intel Xeon), summing to 8.5 min.", "BoltzTraP2, band interpolation and Boltzmann transport, 3 runs (11 atoms): from 10 s (6 bands, 194 irreducible k-points) to 14 s (7 bands, 1,351 irreducible k-points) on 4 vCPUs (Intel Xeon), summing to 34 s.", "BoltzTraP2, band interpolation and Boltzmann transport (11 atoms, 7 bands, 4,342 irreducible k-points): 45 s on 32 vCPUs (Intel Xeon).", "Together these used 2.7 vCPU-hours."]}}